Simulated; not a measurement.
{"material": "amorphous SiO₂/largely crystalline HfO₂ with an oxide layer of 75% Al and 25% P", "family": "dipole layers between amorphous silica and largely crystalline hafnia", "design": {"dopant": "Al", "codopant": "P", "share": 25}, "added_cations_1e14_per_cm2": {"Al": 5.44, "P": 1.81}, "method": "Learned potentials made this structure. NEP89 quenched the two films, and PET-MAD relaxed them, and then, with every mass set to 25 u, melted the middle of the stack at 5000 K, held it at 3200 K for 4.5 ps, cooled it to 1400 K in 9 ps and then to 100 K, and relaxed it. r²SCAN at 500 eV (PAW, Γ point, dipole correction) then relaxed it for up to 12 steps, towards 0.12 eV/Å. Atoms tagged 0 stayed where the potentials put them, and those tagged 2 moved as one body. The undoped stacks' and crystalline oxides' values were calculated beforehand in the DFT code, with the same PAW files. A threshold shift is the vacuum step of a blank, which is the same stack with a layer of HfO₂, less this stack's. In trials with P alone, no chain of bonds joined the silica to the hafnia in 3 of 16 cells. The shift of such a cell is that of two separate faces with the oxide between them, and not of a bonded gate stack.", "check_against_measurements": "This method missed its check: for six elements, differences between mean shifts were 0.32 V off, where 0.25 was allowed and predicting no change gives 0.44. That supports a large change's direction, and not its size. The other quantities are unchecked. Measured with Al alone, in other stacks: +40 mV for each 10¹⁴/cm² (Suarez-Segovia et al., IEEE Electron Device Letters), and +0.12 V for 0.56 nm of its oxide (Zheng et al., IEEE Transactions on Electron Devices, 2022). No measured shift was compared for P.", "limits": "There is no silicon channel, gate metal or fixed charge, and the layer was put at the interface by hand. The potentials have no explicit long-range electrostatics. PET-MAD's energies favour large dipoles more than r²SCAN's do, so it probably exaggerates differences between layers. The slab's free faces can set its gap. The melt's height is fixed by an assumed volume for each oxide, which the added thickness mostly repeats.", "note": "This is one small glass. Its step scatters from glass to glass by 0.6 to 1.2 V, depending on the layer, so only the mean of many is a prediction. A state's shares are as the DFT code divides it among the atoms, and another division would give other shares.", "zero_of_the_shifts": "The blank only adds HfO₂ to HfO₂, which should shift nothing, yet its vacuum step lies 0.26 ± 0.05 V from that of the stack with no layer, for an unknown cause. So the zero of these shifts is unsure by about that much, and those from the blank were mostly more negative than the measured ones.", "threshold_shift_of_all_cells_V": {"mean": 0.041, "standard_error": 0.094, "cells": 127, "mean_from_the_stack_with_no_layer": 0.302}, "r2SCAN": {"vacuum_step_hafnia_less_silica_eV": -2.086, "slab_gap_eV": 3.904, "highest_filled_state_shares": {"O": 0.96, "Si": 0.03, "Hf": 0.0, "P": 0.0, "Al": 0.01}, "lowest_empty_state_shares": {"O": 0.39, "Si": 0.0, "Hf": 0.61, "P": 0.0, "Al": 0.0}, "threshold_shift_V": 1.352, "largest_force_left_eV_per_angstrom": 0.062, "dopants": {"Al": {"effective_coordination_number": 3.78, "oxygen_bond_angstrom": 1.76, "share_of_its_oxygens_on_Si": 0.48, "share_of_its_oxygens_on_Hf": 0.38}, "P": {"effective_coordination_number": 3.92, "oxygen_bond_angstrom": 1.543, "share_of_its_oxygens_on_Si": 0.0, "share_of_its_oxygens_on_Hf": 0.62}}, "Si_O_Si_bridges": 44, "oxygens_on_one_Si": 9, "O_O_bonds": 0}, "structure_from_the_learned_potentials": {"cell_angstrom": [10.5, 10.5, 29.0], "elements": "O O Si O O O O O O O Si O O O Si Si O O Si Si O O Si Si O O Si O Si Si O Si Si Si Si Si O Si Si O Si O Si O O O O O Si O O O O O O Si O O O O O O O Si O O Si O O O O O O Hf Hf Hf O O O Hf O O O O O Hf O O O Hf Hf Hf O O O Hf O O O O O Hf O O O O O O O Hf O O O O Hf O Hf O O Hf Hf O O O Hf O O O O O Hf O Hf Hf Hf Hf O Hf O O O Hf O Hf O P Al O O O O Al O O Al Al O O Al O Al O O O P O", "tags": "1010001011010010111101101000001110001111111110101111000010000010000101112211222121112211111212222121121221212212111112122111222222211112111222211111111111111111111111", "positions_angstrom": [[8.42, 8.852, 10.056], [10.096, 2.97, 6.145], [0.805, 10.06, 11.289], [10.276, 7.886, 8.269], [8.275, 9.634, 7.625], [0.673, 5.413, 7.387], [8.129, 5.168, 10.357], [6.567, 9.819, 5.48], [1.214, 6.31, 9.844], [1.883, 0.534, 11.946], [7.968, 6.648, 6.494], [2.526, 5.326, 17.688], [10.433, 0.871, 7.69], [6.603, 4.826, 8.486], [8.471, 9.772, 11.378], [10.237, 1.318, 6.135], [2.302, 2.652, 18.798], [0.076, 4.159, 13.773], [7.632, 1.868, 12.055], [2.342, 5.576, 10.764], [8.426, 7.992, 5.639], [3.663, 2.365, 11.372], [9.664, 4.922, 12.519], [3.906, 7.888, 8.044], [3.554, 6.569, 11.122], [9.047, 0.356, 5.511], [1.273, 0.52, 8.521], [5.052, 3.951, 6.665], [8.095, 9.594, 6.012], [8.754, 8.41, 8.577], [4.194, 4.275, 13.448], [4.728, 7.671, 10.846], [3.155, 2.727, 9.78], [2.573, 0.771, 5.981], [4.541, 2.48, 7.116], [5.128, 10.182, 6.146], [2.163, 5.034, 15.014], [2.951, 1.469, 12.668], [9.975, 7.966, 12.956], [8.593, 8.716, 12.586], [6.543, 5.364, 10.038], [4.989, 8.664, 12.065], [1.742, 4.181, 13.598], [2.768, 4.279, 9.867], [1.884, 5.028, 12.235], [2.347, 10.496, 7.417], [8.677, 1.93, 13.301], [4.578, 6.407, 7.896], [9.004, 3.809, 10.08], [10.158, 4.09, 11.2], [6.091, 6.885, 10.385], [8.161, 2.536, 10.624], [7.896, 7.128, 8.063], [5.435, 1.147, 6.827], [3.135, 2.264, 6.32], [9.962, 4.317, 7.108], [9.82, 0.186, 11.31], [4.354, 2.448, 8.722], [2.32, 7.533, 7.806], [6.473, 6.124, 6.137], [8.878, 5.3, 6.384], [1.109, 0.936, 5.3], [4.183, 8.478, 9.523], [0.96, 6.769, 8.281], [9.624, 3.639, 8.554], [4.681, 8.892, 7.031], [5.628, 5.337, 7.288], [1.88, 1.841, 9.305], [3.78, 10.468, 5.222], [0.72, 8.69, 12.158], [2.169, 2.607, 13.556], [1.135, 9.906, 9.693], [5.782, 5.61, 21.768], [7.037, 2.108, 23.349], [9.027, 3.751, 17.911], [6.015, 1.866, 19.728], [8.506, 5.612, 21.954], [5.783, 2.109, 21.767], [5.745, 0.359, 23.724], [2.98, 9.11, 16.252], [5.744, 7.365, 23.724], [9.675, 0.335, 19.986], [4.782, 2.008, 18.139], [5.44, 5.421, 17.891], [0.49, 3.861, 23.716], [9.622, 7.36, 22.242], [6.648, 10.093, 17.202], [9.979, 7.502, 19.955], [9.905, 3.642, 19.964], [3.083, 0.589, 18.611], [8.416, 0.458, 18.197], [7.04, 9.107, 23.349], [6.995, 0.075, 19.607], [3.258, 2.111, 21.963], [5.786, 9.105, 21.766], [9.62, 3.86, 22.241], [0.491, 0.36, 23.716], [7.133, 7.6, 19.347], [8.507, 9.109, 21.955], [4.956, 3.931, 19.983], [6.257, 2.448, 12.598], [4.37, 7.363, 22.254], [10.16, 5.579, 17.398], [8.187, 7.358, 23.772], [2.932, 3.86, 23.776], [4.734, 7.278, 20.126], [5.744, 3.863, 23.724], [9.387, 9.014, 17.932], [8.185, 3.86, 23.768], [1.782, 9.109, 23.349], [9.985, 1.882, 17.946], [0.49, 7.36, 23.716], [3.729, 9.235, 18.36], [5.246, 7.824, 17.296], [6.162, 5.824, 19.792], [6.484, 9.752, 14.566], [0.562, 2.082, 19.674], [0.533, 5.604, 21.76], [7.378, 6.626, 16.74], [1.784, 5.608, 23.348], [7.039, 5.61, 23.349], [4.001, 8.666, 14.742], [4.558, 0.382, 20.103], [7.536, 2.37, 18.524], [9.621, 0.361, 22.243], [3.255, 9.113, 21.963], [2.931, 0.361, 23.778], [3.256, 5.612, 21.962], [0.53, 2.108, 21.761], [8.187, 0.359, 23.771], [4.371, 0.361, 22.255], [1.313, 9.942, 17.843], [10.497, 9.195, 16.016], [0.432, 9.31, 19.573], [5.524, 8.956, 19.264], [4.372, 3.863, 22.252], [1.475, 10.003, 15.208], [3.764, 3.979, 18.21], [1.384, 7.653, 16.501], [0.532, 9.106, 21.761], [8.503, 2.109, 21.955], [1.784, 2.11, 23.348], [2.93, 7.36, 23.777], [8.834, 6.949, 18.38], [6.338, 1.477, 15.663], [5.858, 6.54, 16.788], [1.284, 5.898, 16.626], [10.0, 8.006, 14.565], [5.527, 4.411, 10.796], [4.093, 0.661, 13.424], [8.7, 3.492, 16.019], [8.825, 3.331, 14.311], [8.26, 4.607, 13.223], [3.532, 0.597, 16.515], [4.027, 4.806, 15.035], [5.047, 3.536, 12.156], [7.949, 5.186, 19.007], [4.18, 3.49, 16.224], [4.899, 9.558, 13.55], [5.176, 6.04, 15.52], [4.75, 1.817, 16.309], [8.554, 0.155, 15.925], [7.286, 0.311, 11.62], [10.022, 6.463, 12.416], [6.985, 0.061, 15.736], [1.755, 0.352, 20.119]]}, "structure_after_r2SCAN": {"cell_angstrom": [10.5, 10.5, 29.0], "elements": "O O Si O O O O O O O Si O O O Si Si O O Si Si O O Si Si O O Si O Si Si O Si Si Si Si Si O Si Si O Si O Si O O O O O Si O O O O O O Si O O O O O O O Si O O Si O O O O O O Hf Hf Hf O O O Hf O O O O O Hf O O O Hf Hf Hf O O O Hf O O O O O Hf O O O O O O O Hf O O O O Hf O Hf O O Hf Hf O O O Hf O O O O O Hf O Hf Hf Hf Hf O Hf O O O Hf O Hf O P Al O O O O Al O O Al Al O O Al O Al O O O P O", "tags": "1010001011010010111101101000001110001111111110101111000010000010000101112211222121112211111212222121121221212212111112122111222222211112111222211111111111111111111111", "positions_angstrom": [[8.451, 8.85, 10.059], [10.096, 2.97, 6.145], [0.883, 9.955, 11.246], [10.276, 7.886, 8.269], [8.275, 9.634, 7.625], [0.673, 5.413, 7.387], [8.18, 5.11, 10.356], [6.567, 9.819, 5.48], [1.261, 6.291, 9.83], [2.061, 0.319, 11.891], [7.968, 6.648, 6.494], [2.906, 5.094, 17.537], [10.433, 0.871, 7.69], [6.603, 4.826, 8.486], [8.551, 9.727, 11.401], [10.237, 1.318, 6.135], [2.644, 2.323, 18.569], [0.326, 4.035, 13.71], [7.699, 1.818, 12.061], [2.408, 5.565, 10.72], [8.426, 7.992, 5.639], [3.741, 2.244, 11.318], [9.887, 4.792, 12.488], [3.906, 7.888, 8.044], [3.627, 6.547, 11.081], [9.047, 0.356, 5.511], [1.273, 0.52, 8.521], [5.052, 3.951, 6.665], [8.095, 9.594, 6.012], [8.754, 8.41, 8.577], [4.056, 4.122, 13.305], [4.802, 7.639, 10.774], [3.16, 2.685, 9.767], [2.573, 0.771, 5.981], [4.541, 2.48, 7.116], [5.128, 10.182, 6.146], [2.395, 4.87, 14.961], [3.08, 1.293, 12.616], [10.07, 7.815, 12.842], [8.697, 8.617, 12.562], [6.605, 5.333, 10.032], [5.145, 8.641, 11.949], [2.048, 4.05, 13.486], [2.832, 4.245, 9.868], [1.94, 4.998, 12.174], [2.347, 10.496, 7.417], [8.788, 1.801, 13.26], [4.578, 6.407, 7.896], [9.041, 3.752, 10.08], [10.258, 3.954, 11.139], [6.158, 6.858, 10.325], [8.189, 2.48, 10.622], [7.896, 7.128, 8.063], [5.435, 1.147, 6.827], [3.135, 2.264, 6.32], [9.962, 4.317, 7.108], [9.917, 0.12, 11.358], [4.354, 2.448, 8.722], [2.32, 7.533, 7.806], [6.473, 6.124, 6.137], [8.878, 5.3, 6.384], [1.109, 0.936, 5.3], [4.206, 8.481, 9.51], [0.96, 6.769, 8.281], [9.624, 3.639, 8.554], [4.681, 8.892, 7.031], [5.628, 5.337, 7.288], [1.864, 1.828, 9.328], [3.78, 10.468, 5.222], [0.802, 8.557, 12.059], [2.251, 2.41, 13.469], [1.144, 9.864, 9.644], [6.194, 5.243, 21.53], [7.449, 1.741, 23.112], [9.385, 3.438, 17.776], [6.344, 1.53, 19.486], [8.917, 5.245, 21.717], [6.195, 1.742, 21.53], [6.157, -0.008, 23.487], [3.203, 8.86, 16.022], [6.155, 6.998, 23.486], [10.064, -0.026, 19.77], [5.115, 1.706, 17.895], [5.826, 5.04, 17.652], [0.902, 3.494, 23.478], [10.033, 6.993, 22.005], [6.962, 9.794, 17.024], [10.361, 7.157, 19.733], [10.309, 3.285, 19.783], [3.452, 0.27, 18.386], [8.764, 0.137, 18.028], [7.451, 8.74, 23.112], [7.351, -0.26, 19.405], [3.669, 1.744, 21.726], [6.197, 8.738, 21.528], [10.032, 3.493, 22.004], [0.903, -0.007, 23.479], [7.499, 7.269, 19.112], [8.919, 8.742, 21.718], [5.3, 3.586, 19.768], [6.334, 2.43, 12.628], [4.781, 6.996, 22.016], [10.526, 5.249, 17.259], [8.598, 6.991, 23.535], [3.344, 3.493, 23.538], [5.103, 6.944, 19.878], [6.156, 3.496, 23.487], [9.726, 8.704, 17.743], [8.596, 3.493, 23.53], [2.194, 8.742, 23.112], [10.325, 1.552, 17.742], [0.902, 6.993, 23.479], [4.069, 8.909, 18.067], [5.675, 7.456, 17.103], [6.521, 5.491, 19.554], [6.721, 9.543, 14.408], [0.931, 1.711, 19.442], [0.945, 5.237, 21.522], [7.771, 6.238, 16.502], [2.195, 5.241, 23.11], [7.45, 5.243, 23.112], [4.3, 8.406, 14.58], [4.925, 0.024, 19.856], [7.898, 2.046, 18.375], [10.032, -0.006, 22.006], [3.667, 8.746, 21.726], [3.343, -0.006, 23.541], [3.667, 5.245, 21.724], [0.942, 1.741, 21.524], [8.598, -0.008, 23.533], [4.783, -0.006, 22.017], [1.633, 9.707, 17.622], [10.741, 8.989, 15.816], [0.833, 8.953, 19.335], [5.889, 8.605, 18.966], [4.783, 3.496, 22.015], [1.725, 9.732, 14.957], [4.082, 3.672, 18.016], [1.631, 7.406, 16.353], [0.944, 8.738, 21.524], [8.915, 1.742, 21.718], [2.196, 1.743, 23.11], [3.341, 6.993, 23.539], [9.202, 6.634, 18.162], [6.649, 1.232, 15.532], [6.254, 6.172, 16.568], [1.614, 5.647, 16.497], [10.162, 7.766, 14.45], [5.591, 4.402, 10.823], [4.27, 0.547, 13.386], [8.972, 3.228, 15.925], [9.109, 3.189, 14.229], [8.493, 4.478, 13.212], [3.814, 0.328, 16.291], [4.228, 4.608, 14.938], [5.078, 3.406, 12.062], [8.325, 4.876, 18.843], [4.433, 3.216, 16.009], [5.117, 9.444, 13.451], [5.539, 5.709, 15.297], [5.015, 1.551, 16.059], [8.846, -0.125, 15.736], [7.354, 0.252, 11.66], [10.1, 6.344, 12.252], [7.273, -0.186, 15.574], [2.142, -0.005, 19.906]]}, "run_times": ["melt and quench of 2 cells with the learned potential PET-MAD, 64 runs (166 atoms): 2,057 to 5,194 s each on 4 vCPUs (AMD EPYC, Intel Xeon).", "r²SCAN relaxation, 127 runs (166 atoms): 99 to 726 s each on 16 vCPUs (AMD EPYC, Intel Xeon).", "HSE06 single point, 4 runs (166 atoms): 439 to 823 s each on 16 vCPUs (AMD EPYC, Intel Xeon)."]}